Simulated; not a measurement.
{"formula": "Rb2Mo3O10", "space_group": "C2/c", "property": "large polarons", "method": {"name": "r²SCAN, by Fröhlich's model and Feynman's solution of it, from the band masses, the Born charges and the vibrations at Γ", "program": "dft", "known_error": "In our tests on six simple semiconductors and halides, the electrons' coupling lay within 20% of the value that follows from measurements in five (listed by Devreese, arXiv:cond-mat/0004497) and was half of it in CuCl (whose measured phonon we took from memory), and holes, edges of d or f bands and compounds of Pb, Bi or Po weren't tested."}, "notes": ["Masses are in electron masses, at the polar phonons' energy from each band edge, and α is the Fröhlich coupling. The model leaves out short-range forces, which can trap a carrier whatever its α.", "Here k is in the reciprocal vectors of the cell that is given.", "The remaining notes are on the crystal's structure and ground state.", "In a wide-gap oxide of Ti, V, Nb, Ta, Mo or W, the gap in r²SCAN is typically 0 to 15% below the measured edge of absorption, by our tests."], "structure": {"cell": {"a": 14.16, "b": 8.179, "c": 9.232, "beta": 97.91}, "sites": [["Rb", "8f", 0.1815, 0.0851, 0.1592], ["Mo", "4e", 0, 0.7874, 0.25], ["Mo", "8f", 0.1079, 0.4283, 0.5227], ["O", "8f", 0.0248, 0.4205, 0.9068], ["O", "8f", 0.0517, 0.0823, 0.883], ["O", "8f", 0.1193, 0.2754, 0.6814], ["O", "8f", 0.142, 0.3103, 0.3859], ["O", "8f", 0.2002, 0.4395, 0.0817]], "relaxed_in": "r²SCAN", "starting_structure": "a calculated one from the Materials Project"}, "values": {"electron_frohlich_coupling": 15.8, "electron_polaron_binding_meV": null, "electron_polaron_mass_m_e": null, "hole_frohlich_coupling": 12.1, "hole_polaron_binding_meV": null, "hole_polaron_mass_m_e": null, "mean_longitudinal_polar_phonon_meV": 37}, "ground_state": {"method": "r²SCAN", "program": "dft", "energy_above_hull_meV_per_atom": 0, "magnetic_order": "none"}, "notes_on_the_results": {"notes": ["ε∞ is 3.05 and ε₀ is 7.72, and 1/ε∞ − 1/ε₀, as a mean over directions, is 0.197. The longitudinal polar modes that screen most lie between 11 and 118 meV. One mean stands for them only roughly.", "Electrons, at a point near k = (0.6, 0.12, −0.4): the conductivity mass is 9.8, and α uses ⟨√m⟩² = 14. Summed over the polar modes, α is 15.85, and with a mean phonon of 36 meV the length √(ħ/2mω) is 2.8 Å. The polaron is bound by 1060 meV, and its mass is 14000. With the band's anisotropy, the coupling adds to the polaron's mass, to first order, as α = 20.62 would in a round band. By direction and band, the masses run from about 4.6 to 55 or more, so one mass stands for them only roughly. The polaron's binding and mass count as no value, since so strongly coupled a carrier may well trap itself and hop, which a large polaron's model doesn't describe.", "Holes, at the zone-boundary point k = (1, 0, 0): the conductivity mass is 7.9, and α uses ⟨√m⟩² = 7.9. Summed over the polar modes, α is 12.13, and with a mean phonon of 36 meV the length √(ħ/2mω) is 3.7 Å. The polaron is bound by 660 meV, and its mass is 3600. With the band's anisotropy, the coupling adds to the polaron's mass, to first order, as α = 15.31 would in a round band. By direction and band, the masses run from about 3.1 to 40 or more, so one mass stands for them only roughly. The polaron's binding and mass count as no value, since so strongly coupled a carrier may well trap itself and hop, which a large polaron's model doesn't describe. Many carriers would lie further from the edge than the band was followed, so the conductivity mass and the polaron's mass are rough.", "Each band within 0.12 eV of an edge is calculated out to 0.4 Å⁻¹ from it, and interpolated smoothly between the calculated directions. The conductivity mass is from the carriers' mean squared speed in those bands, by Boltzmann's weights. Their kT is set to two fifths of the phonons' energy, so that a parabolic band's current would be carried at that energy.", "For the coupling and the range of masses, a band is taken as a parabola in each direction, which understates α and the polaron's mass where it flattens further out. Where it doesn't reach the phonons' energy, the parabola is fitted where it comes nearest to that, and is rough. In the coupling, a split-off band counts by its Boltzmann factor at 300 K, or is left out if it's over 0.04 eV away and flat in some direction. A polaron's mass is the conductivity mass times the factor that Feynman's whole solution gives for the ellipsoid that best fits its band."]}, "run_times": {"this_property": ["r²SCAN DFPT Γ-point phonons, permittivity and Born charges with their ground state (30 atoms, 18 k-points, further k-points of its own for the field's response): 1.9 min on 16 vCPUs (Intel Xeon).", "r²SCAN single point with band energies, 2 runs (30 atoms, 18 k-points): 29 s (bands at 105 k-points) and 1.7 min (bands at 392 k-points) on 16 vCPUs (Intel Xeon).", "Together these used 65 vCPU-minutes."]}}